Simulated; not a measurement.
{"formula": "GeAs", "space_group": "C2/m", "property": "infrared spectrum", "method": {"name": "r²SCAN+rVV10, from the harmonic vibrations at Γ and the Born charges, with the response to a field in r²SCAN", "program": "dft", "known_error": "In our tests of r²SCAN on 200 measured infrared and Raman lines of 41 crystals, half of the frequencies were within 1.6% and nine in ten within 7%, soft ones worst, but no intensity was compared with a measurement."}, "notes": ["By symmetry, the optical modes are 12Ag + 6Bg, seen in Raman spectra alone; and 5Au + 10Bu, seen in infrared spectra alone.", "Only a few kinds of bond are examined in naming a mode's motion, so it may also stretch others.", "The lines are at their harmonic, transverse frequencies. Stability away from Γ wasn't calculated. Intensities are areas, averaged over directions and for a mole of the formula as it's written. A relative one has the largest as 100, and is null where symmetry forbids the line. Brackets give the direction of the field that is absorbed. Only the main shares of the kinetic energy are given."], "caution": "The crystal's structure or ground state is in some doubt; see the notes after the results.", "structure": {"cell": {"a": 15.964, "b": 3.783, "c": 9.617, "beta": 102.86}, "sites": [["Ge", "4i", 0.0678, 0, 0.0901], ["Ge", "4i", 0.2576, 0, 0.7117], ["Ge", "4i", 0.3713, 0, 0.578], ["As", "4i", 0.034, 0, 0.3301], ["As", "4i", 0.3426, 0, 0.3171], ["As", "4i", 0.3433, 0, 0.9561]], "relaxed_in": "r²SCAN+rVV10", "starting_structure": "a calculated one from the Materials Project"}, "values": {"infrared_active_lines": 15, "strongest_line_cm-1": 256, "its_intensity_km_per_mol": 48.6, "total_intensity_km_per_mol": 114, "highest_polar_longitudinal_frequency_cm-1": 302, "lines": [{"frequency_cm-1": 55, "symmetry": "Ag", "relative_intensity": null, "raman_active": true, "kinetic_energy": "Ge 53%, As 47%"}, {"frequency_cm-1": 57, "symmetry": "Bu (⊥ b)", "relative_intensity": 1, "raman_active": false, "kinetic_energy": "As 51%, Ge 49%"}, {"frequency_cm-1": 60, "symmetry": "Bg", "relative_intensity": null, "raman_active": true, "kinetic_energy": "As 51%, Ge 49%"}, {"frequency_cm-1": 75, "symmetry": "Ag", "relative_intensity": null, "raman_active": true, "kinetic_energy": "As 57%, Ge 43%"}, {"frequency_cm-1": 77, "symmetry": "Bg", "relative_intensity": null, "raman_active": true, "kinetic_energy": "As 51%, Ge 49%"}, {"frequency_cm-1": 77, "symmetry": "Au (∥ b)", "relative_intensity": 0, "raman_active": false, "kinetic_energy": "As 50%, Ge 50%"}, {"frequency_cm-1": 88, "symmetry": "Bg", "relative_intensity": null, "raman_active": true, "kinetic_energy": "As 52%, Ge 48%"}, {"frequency_cm-1": 93, "symmetry": "Au (∥ b)", "relative_intensity": 0, "raman_active": false, "kinetic_energy": "As 51%, Ge 49%"}, {"frequency_cm-1": 95, "symmetry": "Ag", "relative_intensity": null, "raman_active": true, "kinetic_energy": "As 58%, Ge 42%"}, {"frequency_cm-1": 106, "symmetry": "Ag", "relative_intensity": null, "raman_active": true, "kinetic_energy": "As 57%, Ge 43%"}, {"frequency_cm-1": 129, "symmetry": "Bu (⊥ b)", "relative_intensity": 9, "raman_active": false, "kinetic_energy": "Ge 67%, As 33%"}, {"frequency_cm-1": 139, "symmetry": "Bu (⊥ b)", "relative_intensity": 3, "raman_active": false, "kinetic_energy": "As 72%, Ge 28%"}, {"frequency_cm-1": 147, "symmetry": "Ag", "relative_intensity": null, "raman_active": true, "kinetic_energy": "As 82%, Ge 18%"}, {"frequency_cm-1": 167, "symmetry": "Bu (⊥ b)", "relative_intensity": 0, "raman_active": false, "kinetic_energy": "As 83%, Ge 17%"}, {"frequency_cm-1": 176, "symmetry": "Ag", "relative_intensity": null, "raman_active": true, "kinetic_energy": "As 90%"}, {"frequency_cm-1": 200, "symmetry": "Bu (⊥ b)", "relative_intensity": 27, "raman_active": false, "kinetic_energy": "As 75%, Ge 25%"}, {"frequency_cm-1": 221, "symmetry": "Ag", "relative_intensity": null, "raman_active": true, "kinetic_energy": "As 69%, Ge 31%", "motion": "stretches Ge–As"}, {"frequency_cm-1": 227, "symmetry": "Bu (⊥ b)", "relative_intensity": 10, "raman_active": false, "kinetic_energy": "As 56%, Ge 44%", "motion": "stretches Ge–As"}, {"frequency_cm-1": 241, "symmetry": "Au (∥ b)", "relative_intensity": 0, "raman_active": false, "kinetic_energy": "As 50%, Ge 50%", "motion": "stretches Ge–As"}, {"frequency_cm-1": 243, "symmetry": "Bg", "relative_intensity": null, "raman_active": true, "kinetic_energy": "Ge 51%, As 49%", "motion": "stretches Ge–As"}, {"frequency_cm-1": 248, "symmetry": "Au (∥ b)", "relative_intensity": 17, "raman_active": false, "kinetic_energy": "Ge 51%, As 49%", "motion": "stretches Ge–As"}, {"frequency_cm-1": 252, "symmetry": "Bg", "relative_intensity": null, "raman_active": true, "kinetic_energy": "Ge 52%, As 48%", "motion": "stretches Ge–As"}, {"frequency_cm-1": 256, "symmetry": "Au (∥ b)", "relative_intensity": 100, "raman_active": false, "kinetic_energy": "Ge 51%, As 49%", "motion": "stretches Ge–As"}, {"frequency_cm-1": 257, "symmetry": "Bg", "relative_intensity": null, "raman_active": true, "kinetic_energy": "Ge 51%, As 49%", "motion": "stretches Ge–As"}, {"frequency_cm-1": 257, "symmetry": "Ag", "relative_intensity": null, "raman_active": true, "kinetic_energy": "Ge 70%, As 30%", "motion": "stretches Ge–As"}, {"frequency_cm-1": 261, "symmetry": "Bu (⊥ b)", "relative_intensity": 37, "raman_active": false, "kinetic_energy": "Ge 65%, As 35%", "motion": "stretches Ge–As"}, {"frequency_cm-1": 270, "symmetry": "Bu (⊥ b)", "relative_intensity": 10, "raman_active": false, "kinetic_energy": "Ge 66%, As 34%", "motion": "stretches Ge–As"}, {"frequency_cm-1": 274, "symmetry": "Ag", "relative_intensity": null, "raman_active": true, "kinetic_energy": "Ge 65%, As 35%", "motion": "stretches Ge–As"}, {"frequency_cm-1": 275, "symmetry": "Bu (⊥ b)", "relative_intensity": 9, "raman_active": false, "kinetic_energy": "Ge 59%, As 41%", "motion": "stretches Ge–As"}, {"frequency_cm-1": 277, "symmetry": "Ag", "relative_intensity": null, "raman_active": true, "kinetic_energy": "Ge 63%, As 37%", "motion": "stretches Ge–As"}, {"frequency_cm-1": 286, "symmetry": "Ag", "relative_intensity": null, "raman_active": true, "kinetic_energy": "Ge 79%, As 21%"}, {"frequency_cm-1": 302, "symmetry": "Bu (⊥ b)", "relative_intensity": 9, "raman_active": false, "kinetic_energy": "Ge 81%, As 19%", "motion": "stretches Ge–As and Ge–Ge"}, {"frequency_cm-1": 310, "symmetry": "Ag", "relative_intensity": null, "raman_active": true, "kinetic_energy": "Ge 82%, As 18%", "motion": "stretches Ge–Ge and Ge–As"}]}, "ground_state": {"method": "r²SCAN+rVV10", "program": "dft", "energy_above_hull_meV_per_atom": 0, "magnetic_order": "none"}, "notes_on_the_results": {"notes": ["The Born charges, as means over directions and each element's atoms, are 1.05 for Ge and −1.05 for As. A line's dipole needn't follow from the mean Born charges, since their principal values run from 0.17 to 1.68 for Ge and from −1.74 to 0.12 for As.", "The remaining notes are on the crystal's structure and ground state.", "At its size, the gap in r²SCAN+rVV10 is typically 20 to 40% too narrow, by our tests, and can be under half the real one."]}, "run_times": {"this_property": ["r²SCAN+rVV10 finite-difference Γ-point phonons with their ground state (12 atoms, 144 k-points): 3.3 min on 16 vCPUs (AMD EPYC).", "r²SCAN DFPT permittivity and Born charges with their ground state (12 atoms, 144 k-points, further k-points of its own for the field's response): 1.8 min on 16 vCPUs (AMD EPYC).", "Together these used 82 vCPU-minutes."]}}